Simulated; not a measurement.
{"formula": "GaC5NH5I3", "space_group": "P-1", "property": "electric field gradients and quadrupole couplings", "method": {"name": "r²SCAN+rVV10", "program": "dft", "known_error": "In our tests on 74 crystals, 83 quadrupole couplings of various elements lay typically 10% from the measured ones, and within 25% four times in five, though small ones can be far off."}, "notes": ["The gradients are for atoms at rest. Vzz is the tensor's principal value of largest size. A coupling is the size of eQVzz/h, for the isotope's tabulated quadrupole moment Q (Stone, IAEA, INDC(NDS)-0833, 2021). A site's number counts its element's sites in the structure's order.", "Spin–orbit coupling is left out, which can move the gradients at and beside I. In our tests it moved some heavy elements' by next to nothing, and Bi's in Bi₂Se₃ by over half.", "Our tests had no ²H, and no ¹⁴N in a molecule. Where water or a CH₃, NH₃ or NH₄ group turns, a measured coupling is an average, and can be far smaller.", "The remaining notes are on the crystal's structure and ground state.", "In a crystal of molecules, the gap in r²SCAN+rVV10 was typically 35 to 45% narrower than by G₀W₀ in our tests.", "With spin–orbit coupling a gap in r²SCAN+rVV10 is usually too narrow, so it needn't be nearer the real one than the gap without."], "caution": "Some of these results are doubtful; see the notes after them.", "structure": {"cell": {"a": 7.166, "b": 8.897, "c": 9.736, "alpha": 74.27, "beta": 79.43, "gamma": 67.91}, "sites": [["N", "2i", 0.2118, 0.4282, 0.2705], ["H", "2i", 0.0646, 0.3689, 0.1395], ["H", "2i", 0.2902, 0.0733, 0.1748], ["H", "2i", 0.3708, 0.4685, 0.4058], ["H", "2i", 0.3893, 0.8232, 0.5487], ["H", "2i", 0.4286, 0.0255, 0.6671], ["Ga", "2i", 0.0389, 0.6685, 0.2164], ["C", "2i", 0.1879, 0.3205, 0.2073], ["C", "2i", 0.3134, 0.1561, 0.2283], ["C", "2i", 0.36, 0.3764, 0.3571], ["C", "2i", 0.4683, 0.1021, 0.3166], ["C", "2i", 0.4914, 0.2138, 0.3821], ["I", "2i", 0.0503, 0.8071, 0.4092], ["I", "2i", 0.2066, 0.765, 0.9745], ["I", "2i", 0.3128, 0.3293, 0.7944]], "relaxed_in": "r²SCAN+rVV10", "starting_structure": "a measured one from the Crystallography Open Database"}, "values": {"sites": {"N": {"Vzz_1e21_V_per_m2": -3.82, "asymmetry": 0.22, "isotope": "14N", "quadrupole_coupling_size_MHz": 1.89, "highest_NQR_line_MHz": 1.52}, "H1": {"Vzz_1e21_V_per_m2": 2.74, "asymmetry": 0.09, "isotope": "2H", "quadrupole_coupling_size_MHz": 0.189, "highest_NQR_line_MHz": 0.146}, "H2": {"Vzz_1e21_V_per_m2": 2.83, "asymmetry": 0.06, "isotope": "2H", "quadrupole_coupling_size_MHz": 0.196, "highest_NQR_line_MHz": 0.149}, "H3": {"Vzz_1e21_V_per_m2": 2.77, "asymmetry": 0.09, "isotope": "2H", "quadrupole_coupling_size_MHz": 0.191, "highest_NQR_line_MHz": 0.148}, "H4": {"Vzz_1e21_V_per_m2": 2.84, "asymmetry": 0.05, "isotope": "2H", "quadrupole_coupling_size_MHz": 0.196, "highest_NQR_line_MHz": 0.15}, "H5": {"Vzz_1e21_V_per_m2": 2.79, "asymmetry": 0.03, "isotope": "2H", "quadrupole_coupling_size_MHz": 0.193, "highest_NQR_line_MHz": 0.146}, "Ga": {"Vzz_1e21_V_per_m2": -1.15, "asymmetry": 0.26, "isotope": "69Ga", "quadrupole_coupling_size_MHz": 4.74, "highest_NQR_line_MHz": 2.4}, "C1": {"Vzz_1e21_V_per_m2": -3.17, "asymmetry": 0.92}, "C2": {"Vzz_1e21_V_per_m2": 3.25, "asymmetry": 0.11}, "C3": {"Vzz_1e21_V_per_m2": -3.09, "asymmetry": 0.93}, "C4": {"Vzz_1e21_V_per_m2": 4.27, "asymmetry": 0.04}, "C5": {"Vzz_1e21_V_per_m2": 3.1, "asymmetry": 0.1}, "I1": {"Vzz_1e21_V_per_m2": 59.8, "asymmetry": 0.08, "Vzz_axis": "towards a neighbouring Ga", "isotope": "127I", "quadrupole_coupling_size_MHz": 996, "highest_NQR_line_MHz": 298}, "I2": {"Vzz_1e21_V_per_m2": 62.7, "asymmetry": 0.09, "Vzz_axis": "towards a neighbouring Ga", "isotope": "127I", "quadrupole_coupling_size_MHz": 1044, "highest_NQR_line_MHz": 313}, "I3": {"Vzz_1e21_V_per_m2": 61.0, "asymmetry": 0.01, "Vzz_axis": "along a (towards a neighbouring Ga)", "isotope": "127I", "quadrupole_coupling_size_MHz": 1014, "highest_NQR_line_MHz": 304}}}, "ground_state": {"method": "r²SCAN+rVV10", "program": "dft", "energy_above_hull_meV_per_atom": 135, "magnetic_order": "none"}, "notes_on_the_results": {"notes": ["By Löwdin's projections, I1's p orbital along the axis of Vzz holds 1.48 electrons, and the two across it 1.91 each on average; I2's p orbital along the axis of Vzz holds 1.46 electrons, and the two across it 1.91 each on average; I3's p orbital along the axis of Vzz holds 1.47 electrons, and the two across it 1.91 each on average. These counts move charge from anions to cations, so they compare only between sites with like neighbours, and to about 0.03 electron. In our tests such counts followed large changes of a gradient, but not always those of about 10%.", "Where the asymmetry is near 1, Vzz's sign and axis say little."]}, "run_times": {"this_property": ["r²SCAN+rVV10 single point with electric field gradients (30 atoms, 80 k-points): 21 s on 16 vCPUs (AMD EPYC).", "r²SCAN+rVV10 single point (30 atoms, 80 k-points): 43 s on 16 vCPUs (Intel Xeon).", "Together these used 17 vCPU-minutes."]}}